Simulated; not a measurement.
{"formula": "LuVO4", "space_group": "I4_1/amd", "property": "relaxed structure and ground state", "method": {"name": "r²SCAN+D3", "program": "dft", "in_general": "The crystal is relaxed with density functional theory in a plane-wave PAW code, using r²SCAN+D3, with spin. That is r²SCAN, a meta-GGA functional, with the D3(BJ) correction for dispersion forces. DFT starts from a learned potential's guess (PET-MAD or PET-OMat) where that lies near the starting structure, and from the starting structure too where the guess goes far. A few collinear magnetic orders are tried wherever a moment survives, and the relaxation keeps the starting symmetry unless such an order lowers it. All this is at 0 K, for perfectly ordered crystals, without zero-point energy, spin–orbit coupling or a Hubbard U. D3 adds an attraction between pairs of atoms, whose strength goes by their elements and their numbers of neighbours. It is used with Becke–Johnson damping and without its three-body term. D4 has one, but its pair terms differ too, since they depend on charges and have other fitted numbers. In the binding between layers, chains or molecules, that difference outweighed the triples in about half of 38 crystals that we compared. For some elements the pairs' strength can change abruptly with the number of neighbours, which put steps of up to 75 meV per atom in the energies of their measured crystals as we scaled the cells. Such steps turned up with Cr, Mn, Fe, Co, Ni, Ge, Mo, Tc, Ru, Pd, In, Sn, W, Re, Tl and Pb, though seldom with some of them."}, "structure": {"origin_choice": 2, "cell": {"a": 6.995, "c": 6.203}, "sites": [["Lu", "4a", 0, 0.75, 0.125], ["V", "4b", 0, 0.25, 0.375], ["O", "16h", 0, 0.0628, 0.1994]], "relaxed_in": "r²SCAN+D3", "starting_structure": "a measured one from the Crystallography Open Database", "before_relaxation": {"space_group": "I4_1/amd", "origin_choice": 2, "cell": {"a": 7.023, "c": 6.23}, "sites": [["Lu", "4a", 0, 0.75, 0.125], ["V", "4b", 0, 0.25, 0.375], ["O", "16h", 0, 0.0638, 0.2039]]}}, "values": {"volume_Å3_per_atom": 12.65, "density_g_per_cm3": 6.34, "formation_energy_eV_per_atom": -3.258, "band_gap_eV": 3.33, "least_direct_gap_eV": 3.33, "magnetic_order": "none"}, "measured": ["Measured at 298 K: a = 7.023 Å and c = 6.230 Å (Patwe et al., American Mineralogist, 2009; COD 9013518). The relaxed volume is 1.2% smaller. In the measured cell, the relaxed fractional coordinates put every atom within 0.03 Å of its measured place."], "notes_on_the_results": {"notes": ["Relaxed LuVO₄: space group I4_1/amd, 12 atoms in the primitive cell, 12.65 Å³ per atom, 6.34 g/cm³", "Neighbours: Lu has 8 O (4 at 2.24 and 4 at 2.40 Å) [distorted LuO₈ triangular dodecahedron]. V has 4 O at 1.70 Å [VO₄ tetrahedron, angles 101 to 114°]. O has 1 V at 1.70 Å and 2 Lu at 2.24 and 2.40 Å. The shortest Lu–V distance is 3.10 Å, Lu–Lu 3.83 Å and V–V 3.83 Å.", "Formation energy: −3.258 eV per atom, from hcp Lu (space group P6_3/mmc, ferromagnetic in r²SCAN+D3, unlike the real metal; the moments lower it by about 25 meV per atom), bcc V (space group Im-3m) and O₂ molecules.", "Magnetism: no moments survive from a start with parallel spins.", "Band gap (r²SCAN+D3): 3.33 eV, direct, at Γ."]}, "run_times": {"this_calculation": ["r²SCAN+D3 single point, 2 runs (12 atoms): 10 s (256 k-points) and 31 s (4×4×4 k-mesh, spin-polarised) on 4 vCPUs.", "r²SCAN+D3 relaxation (12 atoms, 4×4×4 k-mesh, 7 steps): 13 s on 4 vCPUs (AMD EPYC).", "r²SCAN+D3 single point with band energies, 2 runs (12 atoms, 4×4×4 k-mesh): 7 s (bands at 4 k-points) and 35 s (bands at 60 k-points) on 4 vCPUs.", "s-dftd3, D3 dispersion energies at several volumes (12 atoms): 1 s on 4 vCPUs (AMD EPYC).", "Together these used 6.5 vCPU-minutes."]}}